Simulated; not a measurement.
{"property": "core-level binding energies and their shifts (XPS)", "surface": "bare Ir(111)", "species": "SF4 (sulfur tetrafluoride), after a reaction on the surface. It is split into F3S (bonded to the surface's Ir) and F (bonded to the surface's Ir). Within the adsorbate 1 S–F bond opened.", "series": ["Core levels of the products of the adsorption of fluorinating gases on bare Ir(111), changing the gas", "Core levels of the products of the adsorption of compounds of S on bare Ir(111), changing the ligands", "Core levels of the products of the adsorption of the compounds MF4 on bare Ir(111), changing the central atom M", "Core levels of the products of the adsorption of SF4 on the close-packed faces of bare metals, changing the metal"], "slab": "The slab was cut from the bulk crystal, with 4 atomic layers. The lowest 2 are held at the bulk's places. Here its cell has 64 Ir, S and 4 F in all, on 1.02 nm², which makes 0.98 of the added species per nm².", "definition": "A binding energy is the energy that takes one electron out of that atom's core shell, with the other electrons relaxed and the nuclei held, as in the main line of an X-ray photoelectron spectrum (XPS). It counts from the Fermi level. For a shift from a gas, the clean face's work function is added. A shift is this line less the other, so that a positive one is a higher binding energy. Its initial-state part is the change in the depth of the shell's Kohn–Sham level without a hole, and its final-state part is the rest, which is negative where the hole is better screened. Satellites, multiplets and vibrations are left out.", "method": "Plane-wave PAW DFT in VASP 6.6.1, in r²SCAN, RPBE and PBEsol, all on that one structure, with a cutoff of 450 eV, real-space projectors, Gaussian smearing of 0.15 eV, a shifted 3×3 mesh, and the Coulomb kernel cut off across the vacuum. The PAW files are Ir, S_GW and F. Each energy is the difference of two self-consistent total energies, with and without the hole (ΔSCF). The hole is spherical and has no spin, and the rest of the core is frozen. The runs have no spin. The electron goes to the Fermi level. Our own classical correction, for a charge and its mirror image with the calculated dipole, takes out the repulsion of the hole's periodic images. Charges are Bader's, from critic2, and count the hole's own. They're only a rough guide to a shift, since a hole makes its atom's basin swell, and the border between two atoms of one element moves easily. So a species' gain of Bader electrons overstates what the hole draws from the slab, most of all where its atom is bonded to the surface. A bond here is a distance within about 0.4 Å of the sum of two covalent radii.", "scale": "The calculation gives only differences, so each functional is made to match one measured line of each element, which no shift depends on: S 2p3/2 at 170.2 eV in H2S gas (as given by Jolly, 1980); F 1s at 694.31 eV in HF gas (as given by Beach, 1985); Ir 4f7/2 at 60.8 eV from the Fermi level in iridium (as given by the X-Ray Data Booklet).", "known_errors": "Our lab check was on faces of metals, clean and with atoms or small molecules. r²SCAN missed 19 measured shifts of the substrate's own top atoms by 0.07 eV on average, or 20% of their mean size (RPBE by 0.06 eV and PBEsol by 0.06 eV), and by 0.1 at most, and had the right sign in 15 of the 15 of 0.2 eV or more. It missed 34 binding energies by 0.20 eV on average, or 0.05% (RPBE by 0.26 eV and PBEsol by 0.27 eV), and by 0.7 at most. In a change of those from one species or surface to another it missed by 0.29 eV, or 23% of the changes' mean size. That met our own marks. It had no case like this one, with such a species on this sort of substrate, so these values' errors may be larger. On the molecules by which we chose the PAW files, r²SCAN's shifts differed on average from those of all-electron PySCF, whose whole core relaxes, by 0.29 eV for S (6%; 6 molecules; 0.05 eV in the final-state part alone) and 0.03 eV for F (3%; 8 molecules; 0.01 eV in the final-state part alone). No all-electron calculation has tested the frozen core of Ir. In tests on Al, Cu or Ru, a line moved by 0.02 eV on average and 0.07 at most with the holes twice as far apart, at the same coverage (6 holes, in PBEsol); by 0.01 eV on average and 0.02 at most with a finer k-mesh (6 holes, in PBEsol); by 0.04 eV on average and 0.14 at most with a cutoff of 600 eV and exact projectors (6 holes, in r²SCAN). At the top of a tall species the holes' distance moved one by 0.11 eV. No thicker slab of a metal was tested. No shift of a surface species from a free molecule was checked against measurements, and such a one also has the error of the face's vacuum level. The lines are for this coverage, and include the field of the species in the other cells. In three PBEsol tests outside metals, a quarter of the coverage moved a line by 0.14 to 0.37 eV, or 14 to 27% of the species' change to the vacuum level. A line also depends on its structure: bonds 0.02 Å shorter moved one molecule's Hf 4f by 0.22 eV.", "substrate": {"about": "Its own lines are of a hole in a supercell of 64 atoms of the bulk crystal, at the slab's calculated lattice. The scales' crystals have lattices of their own, so even a pure metal's line can differ a little from the one that sets its scale.", "binding_energy_eV": {"Ir 4f7/2": {"r²SCAN": 60.81, "RPBE": 60.81, "PBEsol": 60.81}}, "clean_face's_work_function_eV": {"r²SCAN": 5.56, "RPBE": 5.35, "PBEsol": 5.64}, "work_function_with_the_species_in_r²SCAN_eV": 6.34}, "lines": [{"line": "S 2p3/2", "atom": "S1", "which_is": "S in F3S, bonded to 3 F, and to 3 Ir of the surface", "atoms_like_it_with_itself": 1, "bond_lengths_ang": {"F": [1.63, 1.64, 1.64], "surface Ir": [2.32, 2.34, 2.34]}, "height_over_the_clean_face's_outermost_heavy_atom_ang": 1.8, "binding_energy_eV": {"r²SCAN": 166.12, "RPBE": 166.05, "PBEsol": 166.04}, "shifts": [{"from": "free SF4's S bonded to 4 F", "eV": {"r²SCAN": -5.72, "RPBE": -5.59, "PBEsol": -5.37}, "initial-state_part_in_r²SCAN_eV": -0.99, "final-state_part_in_r²SCAN_eV": -4.73}], "in_r²SCAN": {"bader_charge_without_and_with_the_hole_e": [1.68, 1.03], "species'_gain_of_bader_electrons_with_the_hole": 1.14, "correction_for_the_hole's_images_already_included_eV": 0.0}}, {"line": "F 1s", "atom": "F2", "which_is": "F, bonded to Ir of the surface", "atoms_like_it_with_itself": 1, "bond_lengths_ang": {"surface Ir": [1.94]}, "height_over_the_clean_face's_outermost_heavy_atom_ang": 2.0, "binding_energy_eV": {"r²SCAN": 681.68, "RPBE": 681.82, "PBEsol": 681.89}, "shifts": [{"from": "free SF4's F bonded to S (the mean of 4 such atoms, at 693.94 eV in r²SCAN, which lie from 692.80 to 695.08)", "eV": {"r²SCAN": -6.69, "RPBE": -6.53, "PBEsol": -6.35}, "initial-state_part_in_r²SCAN_eV": -2.67, "final-state_part_in_r²SCAN_eV": -4.02}], "in_r²SCAN": {"bader_charge_without_and_with_the_hole_e": [-0.57, 0.01], "species'_gain_of_bader_electrons_with_the_hole": 0.47, "correction_for_the_hole's_images_already_included_eV": -0.01}}, {"line": "F 1s", "atom": "F3", "which_is": "F in F3S, bonded to S", "atoms_like_it_with_itself": 3, "bond_lengths_ang": {"S": [1.64]}, "height_over_the_clean_face's_outermost_heavy_atom_ang": 2.8, "binding_energy_eV": {"r²SCAN": 684.14, "RPBE": 684.12, "PBEsol": 684.18}, "shifts": [{"from": "free SF4's F bonded to S (the mean of 4 such atoms, at 693.94 eV in r²SCAN, which lie from 692.80 to 695.08)", "eV": {"r²SCAN": -4.23, "RPBE": -4.23, "PBEsol": -4.06}, "initial-state_part_in_r²SCAN_eV": -0.85, "final-state_part_in_r²SCAN_eV": -3.38}], "in_r²SCAN": {"bader_charge_without_and_with_the_hole_e": [-0.65, 0.01], "species'_gain_of_bader_electrons_with_the_hole": 0.72, "correction_for_the_hole's_images_already_included_eV": -0.03}}, {"line": "Ir 4f7/2", "atom": "Ir4", "which_is": "surface Ir bonded to 9 Ir, and to F of the species", "atoms_like_it_with_itself": 1, "bond_lengths_ang": {"Ir": "2.68 to 2.74", "species F": [1.94]}, "height_over_the_clean_face's_outermost_heavy_atom_ang": 0.0, "binding_energy_eV": {"r²SCAN": 60.95, "RPBE": 60.95, "PBEsol": 60.96}, "shifts": [{"from": "the substrate's own line", "eV": {"r²SCAN": 0.15, "RPBE": 0.15, "PBEsol": 0.15}, "initial-state_part_in_r²SCAN_eV": 0.14, "final-state_part_in_r²SCAN_eV": 0.01}], "in_r²SCAN": {"bader_charge_without_and_with_the_hole_e": [0.32, 0.13], "correction_for_the_hole's_images_already_included_eV": 0.0}}, {"line": "Ir 4f7/2", "atom": "Ir5", "which_is": "surface Ir bonded to 9 Ir, and to S of the species", "atoms_like_it_with_itself": 3, "bond_lengths_ang": {"Ir": "2.69 to 2.75", "species S": [2.34]}, "height_over_the_clean_face's_outermost_heavy_atom_ang": 0.1, "binding_energy_eV": {"r²SCAN": 60.42, "RPBE": 60.43, "PBEsol": 60.43}, "shifts": [{"from": "the substrate's own line", "eV": {"r²SCAN": -0.39, "RPBE": -0.38, "PBEsol": -0.38}, "initial-state_part_in_r²SCAN_eV": -0.49, "final-state_part_in_r²SCAN_eV": 0.1}], "in_r²SCAN": {"bader_charge_without_and_with_the_hole_e": [0.0, -0.16], "correction_for_the_hole's_images_already_included_eV": 0.0}}], "agreement_of_the_functionals": {"shifts_whose_sign_they_agree_on": 5, "shifts_whose_sign_they_disagree_on": 0, "their_mean_span": "0.18 eV, or 5% of the shifts' mean size"}, "clean_face's_top_atoms'_binding_energies_in_r²SCAN_eV": ["Ir bonded to 9 Ir, 0.0 Å deep: 60.34", "Ir bonded to 12 Ir, 2.2 Å deep: 60.96"], "structure": {"about": "In Å, with z along the outward normal. The atoms with lines are numbered, and the rest of the species and the slab's nearest atoms follow.", "cell_ang": [[10.844, 0.0, 0.0], [-5.422, 9.391, 0.0], [0.0, 0.0, 20.0]], "atoms": ["S1 0.00 0.00 0.00", "F2 1.37 -3.94 0.19", "F3 -1.14 -0.65 0.97", "Ir4 1.35 -3.90 -1.75", "Ir5 1.37 0.81 -1.71", "F 1.14 -0.65 0.97", "F 0.00 1.32 0.98", "Ir -0.02 -1.54 -1.74", "Ir -1.38 0.81 -1.71", "Ir 2.69 -3.12 -3.95", "Ir 0.01 -3.11 -3.95", "Ir 1.35 -5.45 -3.95", "Ir 4.06 0.80 -1.81", "Ir 2.70 3.14 -1.81", "Ir 4.09 -3.89 -1.81", "Ir 2.75 -1.54 -1.81", "Ir -0.02 -6.26 -1.81", "Ir 2.70 1.58 -3.98", "Ir 2.73 -6.27 -1.81", "Ir -1.38 -3.90 -1.81", "Ir 1.35 -0.76 -3.97", "Ir 0.00 1.57 -3.97", "Ir 0.00 3.19 -1.80", "Ir -2.75 -1.56 -1.81"]}, "run_times": ["the ground state of a slab in VASP, in PBEsol and then RPBE and then r²SCAN (69 atoms): 2,029 s on 16 vCPUs (AMD EPYC).", "a core hole of a slab in VASP, in PBEsol and then RPBE and then r²SCAN, 5 runs (69 atoms): 1,482 to 2,738 s each on 16 vCPUs (AMD EPYC, Intel Xeon)."]}